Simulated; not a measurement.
{"formula": "MnIrGe", "space_group": "P-62m", "property": "altermagnetism and spin splitting", "method": {"name": "r²SCAN", "program": "dft", "known_error": "Its classing of a given order agreed with a second analysis for all 137 antiferromagnets in our tests, so it is as sure as the calculated order and structure."}, "notes": ["In the calculated order, spins are opposed in all of the Mn–Mn pairs at 3.00 Å and in none at 3.85 Å. The real crystal's pattern can be another.", "The values leave out spin–orbit coupling.", "The remaining notes are on the crystal's structure and ground state.", "r²SCAN can give a metal moments that are too large, or that the real one lacks, and can choose the wrong order.", "r²SCAN's large moments on Mn made several metals' volumes over 5% too large in our tests."], "structure": {"cell": {"a": 7.134, "c": 3.002}, "sites": [["Mn", "3f", 0.3831, 0, 0], ["Ir", "1a", 0, 0, 0], ["Ir", "2d", "1/3", "2/3", 0.5], ["Ge", "3g", 0.7103, 0, 0.5]], "relaxed_in": "r²SCAN", "starting_structure": "a calculated one from the Open Quantum Materials Database"}, "values": {"is_altermagnet": false, "largest_spin_moment_within_a_sphere_μB": 3.86}, "ground_state": {"method": "r²SCAN", "program": "dft", "energy_above_hull_meV_per_atom": 34, "magnetic_order": "antiferromagnetic"}, "notes_on_the_results": {"notes": ["It isn't an altermagnet, since a translation takes one spin's atoms to the other's, which makes the two spins' bands the same at every k-point. None of the orders that were searched is one.", "The remaining notes are on the crystal's structure and ground state.", "The crystal lies 34 meV per atom above another structure of this formula, one built by analogy with a form of MnRhGe, in space group Ima2."]}}